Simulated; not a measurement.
{"formula": "BaGa2Te2S2", "space_group": "Cccm", "property": "infrared spectrum", "method": {"name": "r²SCAN+rVV10, from the harmonic vibrations at Γ and the Born charges, with the response to a field in r²SCAN", "program": "dft", "known_error": "In our tests of r²SCAN on 200 measured infrared and Raman lines of 41 crystals, half of the frequencies were within 1.6% and nine in ten within 7%, soft ones worst, but no intensity was compared with a measurement."}, "notes": ["By symmetry, the optical modes are 5Ag + 6B1g + 5B2g + 5B3g, seen in Raman spectra alone; 3B1u + 6B2u + 6B3u, seen in infrared spectra alone; and 3Au, seen in neither.", "Only a few kinds of bond are examined in naming a mode's motion, so it may also stretch others.", "The lines are at their harmonic, transverse frequencies. Stability away from Γ wasn't calculated. Intensities are areas, averaged over directions and for a mole of the formula as it's written. A relative one has the largest as 100, and is null where symmetry forbids the line. Brackets give the direction of the field that is absorbed. Only the main shares of the kinetic energy are given.", "The values leave out spin–orbit coupling.", "The remaining notes are on the crystal's structure and ground state.", "The gap in r²SCAN+rVV10 is typically 20 to 30% too narrow, by our tests."], "values": {"infrared_active_lines": 15, "strongest_line_cm-1": 274, "its_intensity_km_per_mol": 824, "total_intensity_km_per_mol": 1908, "highest_polar_longitudinal_frequency_cm-1": 352, "lines": [{"frequency_cm-1": 24, "symmetry": "B3g", "relative_intensity": null, "raman_active": true, "kinetic_energy": "Ba 58%, Te 39%"}, {"frequency_cm-1": 31, "symmetry": "B3u (∥ a)", "relative_intensity": 0, "raman_active": false, "kinetic_energy": "Te 49%, Ba 35%"}, {"frequency_cm-1": 35, "symmetry": "B2g", "relative_intensity": null, "raman_active": true, "kinetic_energy": "Te 65%, Ba 33%"}, {"frequency_cm-1": 52, "symmetry": "B2u (∥ b)", "relative_intensity": 0, "raman_active": false, "kinetic_energy": "Te 51%, Ga 33%"}, {"frequency_cm-1": 61, "symmetry": "B3g", "relative_intensity": null, "raman_active": true, "kinetic_energy": "Te 60%, Ga 22%, Ba 18%"}, {"frequency_cm-1": 62, "symmetry": "Au", "relative_intensity": null, "raman_active": false, "kinetic_energy": "Te 63%, Ga 32%"}, {"frequency_cm-1": 63, "symmetry": "B1u (∥ c)", "relative_intensity": 5, "raman_active": false, "kinetic_energy": "Ba 74%, Te 19%"}, {"frequency_cm-1": 68, "symmetry": "B3u (∥ a)", "relative_intensity": 0, "raman_active": false, "kinetic_energy": "Ga 51%, S 23%, Ba 23%", "motion": "shifts Ga₂S₂ groups"}, {"frequency_cm-1": 74, "symmetry": "B2g", "relative_intensity": null, "raman_active": true, "kinetic_energy": "Te 56%, Ga 31%"}, {"frequency_cm-1": 76, "symmetry": "B1g", "relative_intensity": null, "raman_active": true, "kinetic_energy": "Ba 98%"}, {"frequency_cm-1": 86, "symmetry": "B2u (∥ b)", "relative_intensity": 3, "raman_active": false, "kinetic_energy": "Ga 42%, Ba 24%, S 22%", "motion": "shifts Ga₂S₂ groups"}, {"frequency_cm-1": 100, "symmetry": "B1g", "relative_intensity": null, "raman_active": true, "kinetic_energy": "Ga 78%, S 21%", "motion": "turns Ga₂S₂ groups"}, {"frequency_cm-1": 105, "symmetry": "Ag", "relative_intensity": null, "raman_active": true, "kinetic_energy": "Ga 79%, S 21%", "motion": "turns Ga₂S₂ groups"}, {"frequency_cm-1": 107, "symmetry": "B3g", "relative_intensity": null, "raman_active": true, "kinetic_energy": "Te 62%, Ba 24%"}, {"frequency_cm-1": 117, "symmetry": "B3u (∥ a)", "relative_intensity": 1, "raman_active": false, "kinetic_energy": "Te 57%, Ba 19%"}, {"frequency_cm-1": 127, "symmetry": "B2g", "relative_intensity": null, "raman_active": true, "kinetic_energy": "Ba 43%, S 25%, Te 23%"}, {"frequency_cm-1": 130, "symmetry": "B2u (∥ b)", "relative_intensity": 8, "raman_active": false, "kinetic_energy": "Ba 44%, Te 41%"}, {"frequency_cm-1": 132, "symmetry": "B1g", "relative_intensity": null, "raman_active": true, "kinetic_energy": "Te 87%"}, {"frequency_cm-1": 134, "symmetry": "Ag", "relative_intensity": null, "raman_active": true, "kinetic_energy": "Te 84%"}, {"frequency_cm-1": 145, "symmetry": "B3g", "relative_intensity": null, "raman_active": true, "kinetic_energy": "S 94%", "motion": "turns Ga₂S₂ groups"}, {"frequency_cm-1": 146, "symmetry": "B2g", "relative_intensity": null, "raman_active": true, "kinetic_energy": "S 73%", "motion": "turns Ga₂S₂ groups"}, {"frequency_cm-1": 158, "symmetry": "Au", "relative_intensity": null, "raman_active": false, "kinetic_energy": "S 74%, Te 18%"}, {"frequency_cm-1": 162, "symmetry": "B1u (∥ c)", "relative_intensity": 14, "raman_active": false, "kinetic_energy": "S 82%"}, {"frequency_cm-1": 168, "symmetry": "B3u (∥ a)", "relative_intensity": 9, "raman_active": false, "kinetic_energy": "Te 48%, Ga 37%", "motion": "stretches Ga–Te"}, {"frequency_cm-1": 171, "symmetry": "B2u (∥ b)", "relative_intensity": 3, "raman_active": false, "kinetic_energy": "Te 53%, Ga 30%", "motion": "stretches Ga–Te"}, {"frequency_cm-1": 175, "symmetry": "B3g", "relative_intensity": null, "raman_active": true, "kinetic_energy": "Ga 64%, Te 35%", "motion": "turns Ga₂S₂ groups"}, {"frequency_cm-1": 181, "symmetry": "B2g", "relative_intensity": null, "raman_active": true, "kinetic_energy": "Ga 56%, Te 42%", "motion": "turns Ga₂S₂ groups"}, {"frequency_cm-1": 211, "symmetry": "B1u (∥ c)", "relative_intensity": 44, "raman_active": false, "kinetic_energy": "Ga 69%, Te 23%", "motion": "stretches Ga–Te"}, {"frequency_cm-1": 226, "symmetry": "Ag", "relative_intensity": null, "raman_active": true, "kinetic_energy": "Ga 65%, S 20%", "motion": "bends Ga₂S₂ groups"}, {"frequency_cm-1": 232, "symmetry": "B1g", "relative_intensity": null, "raman_active": true, "kinetic_energy": "Ga 65%, S 22%", "motion": "bends Ga₂S₂ groups"}, {"frequency_cm-1": 242, "symmetry": "Au", "relative_intensity": null, "raman_active": false, "kinetic_energy": "Ga 59%, S 22%, Te 18%", "motion": "bends Ga₂S₂ groups"}, {"frequency_cm-1": 274, "symmetry": "B3u (∥ a)", "relative_intensity": 100, "raman_active": false, "kinetic_energy": "S 72%, Ga 28%", "motion": "stretches Ga–S"}, {"frequency_cm-1": 276, "symmetry": "B2u (∥ b)", "relative_intensity": 0, "raman_active": false, "kinetic_energy": "S 72%, Ga 28%", "motion": "stretches Ga–S"}, {"frequency_cm-1": 279, "symmetry": "B1g", "relative_intensity": null, "raman_active": true, "kinetic_energy": "S 78%, Ga 21%", "motion": "stretches Ga–S antisymmetrically"}, {"frequency_cm-1": 280, "symmetry": "Ag", "relative_intensity": null, "raman_active": true, "kinetic_energy": "S 79%, Ga 21%", "motion": "stretches Ga–S antisymmetrically"}, {"frequency_cm-1": 329, "symmetry": "B3u (∥ a)", "relative_intensity": 9, "raman_active": false, "kinetic_energy": "S 65%, Ga 35%", "motion": "stretches Ga–S"}, {"frequency_cm-1": 330, "symmetry": "B2u (∥ b)", "relative_intensity": 33, "raman_active": false, "kinetic_energy": "S 66%, Ga 34%", "motion": "stretches Ga–S"}, {"frequency_cm-1": 352, "symmetry": "B1g", "relative_intensity": null, "raman_active": true, "kinetic_energy": "S 77%, Ga 23%", "motion": "stretches Ga–S symmetrically"}, {"frequency_cm-1": 357, "symmetry": "Ag", "relative_intensity": null, "raman_active": true, "kinetic_energy": "S 78%, Ga 21%", "motion": "stretches Ga–S symmetrically"}]}, "structure": {"cell": {"a": 6.458, "b": 11.699, "c": 11.446}, "sites": [["Ba", "4a", 0, 0, 0.25], ["Ga", "8l", 0.0193, 0.2616, 0], ["Te", "8k", 0.25, 0.25, 0.3288], ["S", "8l", 0.2288, 0.1003, 0]], "relaxed_in": "r²SCAN+rVV10", "starting_structure": "a calculated one, made by putting other elements into a structure from the Materials Project or the Crystallography Open Database and relaxing it with the learned potential PET-OMat"}, "ground_state": {"method": "r²SCAN+rVV10", "program": "dft", "energy_above_hull_meV_per_atom": 49, "magnetic_order": "none"}, "notes_on_the_results": {"notes": ["The Born charges, as means over directions and each element's atoms, are 2.69 for Ba, 2.58 for Ga, −1.68 for Te and −2.25 for S. A line's dipole needn't follow from the mean Born charges, since their principal values run from 1.95 to 3.36 for Ba, from 1.45 to 3.76 for Ga, from −2.03 to −1.05 for Te and from −2.98 to −1.88 for S."]}, "run_times": {"this_property": ["r²SCAN+rVV10 finite-difference Γ-point phonons with their ground state (14 atoms, 48 k-points): 2.1 min on 16 vCPUs (Intel Xeon).", "r²SCAN DFPT permittivity and Born charges with their ground state (14 atoms, 48 k-points, further k-points of its own for the field's response): 74 s on 16 vCPUs (AMD EPYC).", "Together these used 54 vCPU-minutes."]}}